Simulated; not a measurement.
{"formula": "Y3RhPt2Zn2In", "space_group": "Amm2", "property": "optical response and colour of a metal", "method": {"name": "r²SCAN", "program": "dft", "known_error": "In our tests on 21 metals, its reflectance near 633 nm missed the measured one by 4 percentage points in the median, but by 19 to 28 in copper, TiN and AuAl₂, and in an earlier test by 38 in VN."}, "notes": ["The spectrum is that of independent particles, without local fields or spin–orbit coupling. The free electrons' damping isn't calculated, but taken as 0.1 eV. The transitions between bands are smeared by 0.1 eV, and their lifetimes, which would smooth peaks and dips, are left out.", "A reflectance is a flat surface's at normal incidence, and the colour is that of its mirror reflection in daylight. They and ε are means over polarisations. The film is free-standing and has that mean ε, and the sunlight is AM1.5G. The sphere is far smaller than the wavelength, and a value for a range is a mean over photon energy. The dip is the lowest clear local minimum from 390 to 750 nm, and its place is only rough.", "The lowest plasmon is taken as the first energy at which ε₁ rises through zero with an ε₂ under 2, or under 5 if that zero is sharp. The strongest peak of energy loss can lie far higher. Over 8 eV ε₁ often grazes zero, so the plasmon can be many eV wide, and another zero could have counted. Its energy hasn't been tested against measurement."], "values": {"unscreened_plasma_energy_of_free_electrons_eV": 3.55, "least_unscreened_plasma_energy_over_polarisations_eV": 2.92, "polarisation_of_plasmon_and_onset": "along a", "lowest_plasmon_eV": 13.49, "interband_onset_eV": null, "reflectance_percent": {"450 nm": 49, "550 nm": 42, "633 nm": 53, "650 nm": 55}, "permittivity_at_633_nm": {"ε1": -3.7, "ε2": 12}, "dip_in_reflectance": {"wavelength_nm": 530, "reflectance_percent": 41}, "interband_ε2": {"0.5 eV": 96, "0.75 eV": 54, "1 eV": 30, "1.25 eV": 24, "1.5 eV": 19, "2 eV": 11, "3 eV": 13, "5 eV": 7.3}, "plasmonic_quality_−ε1/ε2_at_633_nm": 0.31, "colour_CIELAB": {"L*": 73, "a*": 9, "b*": -4, "C*": 10}, "sunlight_absorbed_by_an_opaque_piece_percent": 40, "daylight_through_a_10_nm_film_percent": 36, "width_of_hyperbolic_range_eV": 0.0, "absorption_of_a_small_sphere_in_water_um2_per_um3": {"400 to 700 nm": 19, "700 to 1350 nm": 6.2}, "mean_interband_ε2_from_800_to_2500_nm": 39}, "structure": {"cell": {"a": 3.84, "b": 12.785, "c": 7.354}, "sites": [["Y", "2a", 0, 0, 0], ["Y", "4d", 0, 0.2078, 0.405], ["Rh", "2a", 0, 0, 0.6248], ["Pt", "4e", 0.5, 0.1666, 0.1064], ["Zn", "4e", 0.5, 0.1268, 0.7291], ["In", "2b", 0.5, 0, 0.3664]], "relaxed_in": "r²SCAN", "starting_structure": "a calculated one from the Open Quantum Materials Database"}, "ground_state": {"method": "r²SCAN", "program": "dft", "energy_above_hull_meV_per_atom": 20, "magnetic_order": "none"}, "notes_on_the_results": {"notes": ["The free electrons' plasma energy is 3.55 eV (4.3 along a, 3.3 along b and 2.9 along c). The plasmon is given for light polarised along a, where the crystal conducts best. That polarisation's ε₁ first rises through zero at 2.11 eV, but with an ε₂ of 12 that is too damped to count as a plasmon. The lowest zero that is sharp, or has little loss, is the plasmon at 13.49 eV.", "Up to 8 eV, the mean ε₂ of the transitions between bands has a local peak of 15 at 2.6 eV. For light polarised along a, the ε₂ of the transitions between bands is already over 1 at 0.3 eV, the lowest energy that is looked at, so no onset is given. A clear window, in which it stays under 1 just above the plasmon, is looked for only where the plasmon lies under 5 eV.", "At 633 nm, depending on the polarisation, it reflects 50% along a, 54% along b and 53% along c, a contrast of 4 points.", "Between 0.5 and 5 eV, a small sphere of it in water absorbs with its most prominent peak at 2.20 eV, where its cross-section for each volume is 20 μm² per μm³ and ε is −1.1 + 9.5i for the polarisation that absorbs most. By 5 eV that cross-section has risen further, to 67. The sphere's plasmon needs ε₁ near −3.5 and a small ε₂.", "From 3.59 eV to 3.95 eV, ε₁ is negative for one polarisation and positive for another, and that is the widest of several such stretches. But to count as hyperbolic it has to be larger in size than ε₂ in both, and no such range is 0.05 eV wide. Within that stretch it comes nearest at 3.72 eV, where ε is −0.44 + 10i along a, 0.68 + 9.1i along b and −2.3 + 9.5i along c."]}, "run_times": {"this_property": ["r²SCAN single point with independent-particle optics (9 atoms, 360 k-points, 180-point k-mesh for the optics, 148 bands, k·p interpolation between the k-points): 2.1 min on 4 vCPUs (AMD EPYC)."]}}